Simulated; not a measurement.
{"material": "amorphous SiO₂/largely crystalline HfO₂ with an oxide layer of 50% Ce and 50% In", "family": "dipole layers between amorphous silica and largely crystalline hafnia", "design": {"dopant": "Ce", "codopant": "In", "share": 50}, "added_cations_1e14_per_cm2": {"Ce": 3.63, "In": 3.63}, "method": "Learned potentials made this structure. NEP89 quenched the two films, and PET-MAD relaxed them, and then, with every mass set to 25 u, melted the middle of the stack at 5000 K, held it at 3200 K for 4.5 ps, cooled it to 1400 K in 9 ps and then to 100 K, and relaxed it. r²SCAN at 500 eV (PAW, Γ point, dipole correction) then relaxed it for up to 12 steps, towards 0.12 eV/Å. Atoms tagged 0 stayed where the potentials put them, and those tagged 2 moved as one body. The undoped stacks' and crystalline oxides' values were calculated beforehand in the DFT code, with the same PAW files. A threshold shift is the vacuum step of a blank, which is the same stack with a layer of HfO₂, less this stack's.", "check_against_measurements": "This method missed its check: for six elements, differences between mean shifts were 0.32 V off, where 0.25 was allowed and predicting no change gives 0.44. That supports a large change's direction, and not its size. The other quantities are unchecked. No measured shift was compared for Ce. No measured shift was compared for In.", "limits": "There is no silicon channel, gate metal or fixed charge, and the layer was put at the interface by hand. The potentials have no explicit long-range electrostatics. PET-MAD's energies favour large dipoles more than r²SCAN's do, so it probably exaggerates differences between layers. The slab's free faces can set its gap. The melt's height is fixed by an assumed volume for each oxide, which the added thickness mostly repeats.", "note": "This is one small glass. Its step scatters from glass to glass by 0.6 to 1.2 V, depending on the layer, so only the mean of many is a prediction. A state's shares are as the DFT code divides it among the atoms, and another division would give other shares.", "zero_of_the_shifts": "The blank only adds HfO₂ to HfO₂, which should shift nothing, yet its vacuum step lies 0.26 ± 0.05 V from that of the stack with no layer, for an unknown cause. So the zero of these shifts is unsure by about that much, and those from the blank were mostly more negative than the measured ones.", "threshold_shift_of_all_cells_V": {"mean": -0.339, "standard_error": 0.061, "cells": 121, "mean_from_the_stack_with_no_layer": -0.083}, "r2SCAN": {"vacuum_step_hafnia_less_silica_eV": -1.092, "slab_gap_eV": 1.071, "highest_filled_state_shares": {"Si": 0.0, "O": 0.95, "Hf": 0.05, "In": 0.0, "Ce": 0.0}, "lowest_empty_state_shares": {"Si": 0.0, "O": 0.03, "Hf": 0.0, "In": 0.0, "Ce": 0.97}, "threshold_shift_V": -0.84, "largest_force_left_eV_per_angstrom": 1.029, "dopants": {"Ce": {"effective_coordination_number": 4.63, "oxygen_bond_angstrom": 2.218, "share_of_its_oxygens_on_Si": 0.56, "share_of_its_oxygens_on_Hf": 0.44}, "In": {"effective_coordination_number": 5.43, "oxygen_bond_angstrom": 2.166, "share_of_its_oxygens_on_Si": 0.29, "share_of_its_oxygens_on_Hf": 0.76}}, "Si_O_Si_bridges": 39, "oxygens_on_one_Si": 19, "O_O_bonds": 0}, "structure_from_the_learned_potentials": {"cell_angstrom": [10.5, 10.5, 29.0], "elements": "Si O O O O Si Si O O O Si O Si O O Si Si O Si Si O O O O O O O Si O O Si O O O O O O O Si O Si Si O O Si O Si O O O O Si O O O O Si O O O Si O O Si O O Si O O Si Si Si O Hf Hf O O O O O O O O Hf O Hf O O O O O Hf O Hf O Hf O O O O O Hf Hf O O Hf Hf O O O O O Hf Hf O O O O Hf Hf O O O O Hf Hf O O O O Hf Hf O O Hf Hf O Hf Hf O O O Hf O O O O In O O Ce O O Ce O Ce O In O Ce O O O In In O", "tags": "0000010110110111001010101011001011000011011001010110110111100001101001002212221211111122212121211221211122121112221111221221121112222221122122111111111111111111111111", "positions_angstrom": [[2.89, 8.423, 5.703], [7.888, 6.806, 6.052], [8.286, 2.009, 7.03], [9.665, 8.575, 5.555], [4.387, 8.602, 5.128], [9.567, 9.456, 12.129], [6.776, 9.222, 8.585], [4.424, 3.935, 9.672], [4.347, 2.604, 15.662], [8.072, 8.752, 7.721], [9.689, 6.436, 15.4], [10.344, 6.586, 10.422], [1.938, 3.24, 6.77], [7.201, 0.01, 9.518], [6.173, 4.242, 12.442], [9.477, 5.403, 9.739], [1.843, 8.073, 8.244], [3.144, 2.26, 6.291], [10.01, 1.942, 16.546], [1.388, 6.0, 6.245], [6.018, 2.074, 10.418], [4.971, 0.527, 5.538], [9.781, 2.77, 15.167], [1.742, 9.541, 5.346], [10.375, 4.076, 9.74], [8.966, 5.626, 8.24], [8.069, 5.198, 10.518], [7.526, 5.012, 12.007], [0.643, 9.047, 7.703], [0.4, 2.81, 6.466], [10.157, 1.258, 10.115], [2.182, 4.626, 6.008], [5.394, 8.87, 12.239], [8.745, 2.053, 10.31], [7.006, 9.18, 5.293], [5.868, 2.868, 5.982], [1.496, 6.551, 7.777], [10.315, 5.756, 5.948], [4.39, 9.815, 13.235], [6.418, 8.144, 9.854], [8.16, 8.385, 6.127], [7.362, 1.219, 10.629], [9.98, 10.327, 10.81], [10.125, 0.452, 6.076], [8.85, 5.644, 6.616], [1.162, 1.893, 10.379], [0.329, 9.528, 6.166], [1.905, 8.093, 9.859], [4.987, 1.571, 8.042], [9.542, 10.162, 13.59], [0.358, 8.426, 12.182], [9.874, 1.693, 7.047], [2.88, 10.138, 12.68], [8.14, 8.764, 11.797], [2.157, 7.042, 5.268], [8.629, 4.193, 12.845], [6.675, 8.169, 11.496], [2.176, 6.559, 11.997], [4.039, 9.099, 14.671], [5.635, 9.435, 7.458], [4.702, 1.822, 6.449], [6.578, 3.609, 8.344], [3.113, 8.473, 7.32], [1.095, 7.377, 11.133], [0.026, 6.076, 14.087], [1.97, 3.516, 8.355], [1.349, 3.443, 9.832], [10.328, 1.296, 8.532], [8.047, 4.34, 6.152], [5.408, 2.8, 9.113], [7.188, 3.207, 6.874], [5.518, 9.542, 5.845], [3.434, 2.009, 22.044], [10.433, 0.538, 23.437], [6.058, 6.335, 14.434], [6.929, 2.008, 22.049], [5.178, 4.496, 23.814], [5.184, 6.937, 23.865], [9.686, 0.373, 16.393], [5.185, 9.745, 23.81], [1.93, 3.726, 14.082], [5.974, 4.448, 15.204], [8.692, 8.494, 20.123], [3.612, 9.333, 19.619], [5.909, 0.062, 16.476], [10.448, 9.35, 19.627], [10.43, 4.536, 21.857], [10.428, 7.26, 22.052], [10.439, 9.787, 21.853], [8.594, 3.227, 20.16], [1.686, 9.742, 23.808], [5.02, 8.711, 16.429], [3.431, 4.537, 21.859], [4.705, 4.754, 16.891], [10.431, 2.011, 22.051], [6.81, 4.158, 19.616], [1.76, 8.767, 20.238], [3.432, 7.257, 22.054], [8.679, 4.496, 23.813], [4.994, 5.382, 18.773], [6.936, 7.256, 22.046], [8.858, 2.266, 13.321], [5.481, 2.606, 13.973], [2.232, 5.871, 18.973], [1.686, 1.684, 23.861], [3.434, 0.538, 23.436], [3.327, 4.384, 19.686], [8.678, 6.94, 23.872], [5.233, 8.309, 20.174], [6.83, 8.422, 17.585], [7.598, 5.889, 19.191], [3.438, 9.782, 21.854], [6.932, 5.79, 23.441], [8.68, 3.126, 22.339], [5.118, 3.297, 20.269], [10.291, 0.762, 19.36], [0.106, 1.896, 12.592], [3.501, 8.446, 17.768], [6.931, 0.54, 23.44], [8.681, 8.376, 22.337], [0.891, 2.315, 17.355], [1.679, 4.492, 23.813], [8.686, 9.749, 23.805], [1.629, 3.231, 20.141], [10.36, 2.66, 19.342], [1.681, 8.373, 22.337], [6.373, 3.379, 17.674], [9.031, 2.766, 17.595], [0.482, 8.462, 17.97], [5.179, 1.689, 23.867], [5.181, 3.128, 22.339], [5.185, 8.374, 22.338], [1.675, 6.934, 23.867], [6.932, 9.786, 21.856], [10.427, 5.788, 23.442], [7.013, 7.715, 19.377], [10.499, 5.951, 16.737], [1.682, 3.126, 22.337], [3.429, 5.788, 23.444], [4.046, 3.054, 12.594], [8.68, 1.689, 23.866], [6.933, 4.534, 21.858], [1.626, 6.927, 17.411], [8.162, 5.745, 15.357], [6.592, 8.285, 14.82], [6.838, 6.622, 12.259], [9.418, 8.068, 15.48], [7.878, 3.789, 16.106], [4.137, 0.515, 18.933], [4.27, 5.987, 13.553], [4.045, 4.968, 11.546], [1.814, 0.982, 14.946], [7.33, 2.172, 14.748], [1.363, 9.523, 14.604], [1.891, 7.687, 15.435], [8.033, 9.643, 15.66], [7.552, 1.071, 12.226], [2.085, 5.864, 14.169], [5.108, 0.727, 13.527], [2.138, 2.02, 12.756], [3.536, 3.306, 17.94], [2.799, 5.221, 16.219], [2.132, 4.036, 11.088], [2.274, 3.068, 16.029], [5.014, 1.655, 17.52], [5.119, 6.66, 16.18]]}, "structure_after_r2SCAN": {"cell_angstrom": [10.5, 10.5, 29.0], "elements": "Si O O O O Si Si O O O Si O Si O O Si Si O Si Si O O O O O O O Si O O Si O O O O O O O Si O Si Si O O Si O Si O O O O Si O O O O Si O O O Si O O Si O O Si O O Si Si Si O Hf Hf O O O O O O O O Hf O Hf O O O O O Hf O Hf O Hf O O O O O Hf Hf O O Hf Hf O O O O O Hf Hf O O O O Hf Hf O O O O Hf Hf O O O O Hf Hf O O Hf Hf O Hf Hf O O O Hf O O O O In O O Ce O O Ce O Ce O In O Ce O O O In In O", "tags": "0000010110110111001010101011001011000011011001010110110111100001101001002212221211111122212121211221211122121112221111221221121112222221122122111111111111111111111111", "positions_angstrom": [[2.89, 8.423, 5.703], [7.888, 6.806, 6.052], [8.286, 2.009, 7.03], [9.665, 8.575, 5.555], [4.387, 8.602, 5.128], [9.519, 9.374, 11.911], [6.776, 9.222, 8.585], [4.338, 3.964, 9.489], [4.333, 2.276, 15.236], [8.072, 8.752, 7.721], [9.6, 6.206, 14.998], [10.374, 6.463, 10.354], [1.938, 3.24, 6.77], [7.067, -0.004, 9.526], [6.136, 4.173, 12.319], [9.508, 5.273, 9.695], [1.843, 8.073, 8.244], [3.144, 2.26, 6.291], [10.019, 1.604, 16.156], [1.388, 6.0, 6.245], [5.926, 2.127, 10.384], [4.971, 0.527, 5.538], [9.931, 2.439, 14.776], [1.742, 9.541, 5.346], [10.36, 3.905, 9.737], [8.966, 5.626, 8.24], [8.081, 5.095, 10.435], [7.524, 4.875, 11.896], [0.643, 9.047, 7.703], [0.4, 2.81, 6.466], [10.214, 1.241, 10.217], [2.182, 4.626, 6.008], [5.27, 8.608, 12.145], [8.653, 1.95, 10.272], [7.006, 9.18, 5.293], [5.868, 2.868, 5.982], [1.496, 6.551, 7.777], [10.315, 5.756, 5.948], [4.226, 9.54, 13.097], [6.423, 8.076, 9.786], [8.16, 8.385, 6.127], [7.246, 1.227, 10.56], [9.896, 10.148, 10.548], [10.125, 0.452, 6.076], [8.85, 5.644, 6.616], [1.437, 1.684, 10.129], [0.329, 9.528, 6.166], [1.89, 8.089, 9.856], [4.987, 1.571, 8.042], [9.502, 10.238, 13.298], [0.265, 8.314, 12.109], [9.874, 1.693, 7.047], [2.73, 9.814, 12.498], [8.038, 8.716, 11.795], [2.157, 7.042, 5.268], [8.582, 3.98, 12.705], [6.623, 8.038, 11.418], [2.171, 6.479, 11.885], [3.955, 8.929, 14.598], [5.635, 9.435, 7.458], [4.702, 1.822, 6.449], [6.578, 3.609, 8.344], [3.113, 8.473, 7.32], [1.073, 7.304, 11.062], [-0.086, 5.785, 13.687], [1.97, 3.516, 8.355], [1.365, 3.295, 9.789], [10.328, 1.296, 8.532], [8.047, 4.34, 6.152], [5.37, 2.82, 9.05], [7.188, 3.207, 6.874], [5.518, 9.542, 5.845], [3.316, 1.42, 21.604], [10.315, -0.05, 22.998], [5.982, 6.081, 14.223], [6.811, 1.42, 21.609], [5.06, 3.908, 23.374], [5.066, 6.349, 23.425], [9.744, 0.024, 15.992], [5.067, 9.157, 23.371], [1.871, 3.398, 13.747], [5.914, 4.183, 14.96], [8.612, 7.921, 19.7], [3.482, 8.752, 19.188], [6.092, -0.19, 16.034], [10.326, 8.854, 19.202], [10.312, 3.948, 21.417], [10.31, 6.671, 21.612], [10.32, 9.199, 21.413], [8.458, 2.69, 19.734], [1.568, 9.154, 23.368], [4.936, 8.48, 16.314], [3.312, 3.949, 21.419], [4.625, 4.461, 16.588], [10.313, 1.423, 21.611], [6.698, 3.67, 19.259], [1.635, 8.198, 19.79], [3.313, 6.669, 21.615], [8.561, 3.908, 23.373], [4.852, 4.939, 18.523], [6.818, 6.667, 21.606], [8.91, 2.045, 13.051], [5.568, 2.315, 13.595], [2.0, 5.289, 18.63], [1.567, 1.096, 23.421], [3.316, -0.05, 22.996], [3.186, 3.86, 19.307], [8.559, 6.352, 23.432], [5.079, 7.754, 19.758], [6.761, 8.144, 17.327], [7.469, 5.389, 18.682], [3.319, 9.194, 21.414], [6.814, 5.201, 23.001], [8.562, 2.538, 21.9], [5.01, 2.689, 19.81], [10.163, 0.265, 18.926], [-0.002, 1.734, 11.862], [3.318, 7.706, 17.473], [6.812, -0.048, 23.0], [8.563, 7.788, 21.897], [0.847, 1.968, 17.044], [1.561, 3.904, 23.373], [8.567, 9.16, 23.365], [1.56, 2.624, 19.744], [10.262, 2.165, 18.963], [1.563, 7.785, 21.897], [6.298, 3.022, 17.309], [8.968, 2.377, 17.167], [0.406, 8.105, 17.498], [5.061, 1.101, 23.427], [5.062, 2.54, 21.899], [5.066, 7.786, 21.898], [1.557, 6.346, 23.427], [6.814, 9.197, 21.416], [10.308, 5.2, 23.003], [6.904, 7.204, 19.005], [10.36, 5.638, 16.326], [1.564, 2.538, 21.897], [3.31, 5.199, 23.004], [4.043, 2.859, 12.351], [8.561, 1.1, 23.426], [6.814, 3.945, 21.418], [1.55, 6.473, 17.101], [8.057, 5.553, 15.027], [6.456, 8.031, 14.64], [6.844, 6.496, 12.144], [9.413, 7.862, 14.983], [7.843, 3.59, 15.837], [4.25, -0.45, 17.868], [4.165, 5.751, 13.402], [3.986, 4.854, 11.404], [1.716, 0.719, 14.624], [7.391, 1.966, 14.546], [1.088, 9.224, 14.548], [1.766, 7.366, 15.115], [7.893, 9.439, 15.27], [7.276, 1.094, 12.185], [1.958, 5.558, 13.888], [4.894, 0.497, 13.229], [2.226, 1.684, 12.483], [3.48, 2.849, 17.534], [2.704, 4.883, 15.923], [2.076, 3.929, 11.066], [2.25, 2.688, 15.677], [5.006, 1.331, 17.06], [5.064, 6.395, 15.989]]}, "run_times": ["melt and quench of 2 cells with the learned potential PET-MAD, 64 runs (166 atoms): 2,064 to 6,425 s each on 4 vCPUs (AMD EPYC, Intel Xeon).", "r²SCAN relaxation, 127 runs (166 atoms): 439 to 4,465 s each on 16 vCPUs (AMD EPYC, Intel Xeon).", "HSE06 single point, 4 runs (166 atoms): 802 to 1,595 s each on 16 vCPUs (AMD EPYC, Intel Xeon).", "r²SCAN relaxation, with no result as it passed its time limit: 21,604 s on 16 vCPUs (AMD EPYC)."]}